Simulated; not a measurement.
{"formula": "SrMgSnSe4", "space_group": "Fdd2", "property": "relaxed structure and ground state", "method": {"name": "PBE0", "program": "dft", "in_general": "The crystal is relaxed with density functional theory in a plane-wave PAW code, using PBE0, a hybrid functional with a quarter of exact exchange, with spin. DFT starts from a learned potential's guess (PET-MAD or PET-OMat) where that lies near the starting structure, and from the starting structure too where the guess goes far. A few collinear magnetic orders are tried wherever a moment survives, and the relaxation keeps the starting symmetry unless such an order lowers it. All this is at 0 K, for perfectly ordered crystals, without zero-point energy, spin–orbit coupling, a Hubbard U or long-range dispersion forces. Here r²SCAN relaxes each crystal first and searches its magnetic orders. PBE0 then relaxes it again on a coarser k-mesh, and its energy is corrected to the usual mesh by the change that r²SCAN shows between the two. In HSE06, where we tested it, that leaves an error of about 2 meV per atom in an insulator, and up to 20 in a metal. Where both functionals give a crystal no moments and a gap of over 0.15 eV, and r²SCAN shows that the coarser mesh displaces its structure, that is corrected in the same way.", "caveats": ["PBE0 is meant for wide gaps. In our tests, those that it put under 5 eV were 0.5 eV too wide on average, though ZnO's and AgCl's were a little too narrow."]}, "structure": {"cell": {"a": 21.936, "b": 22.158, "c": 13.472}, "sites": [["Sr", "8a", 0, 0, 0], ["Sr", "8a", 0, 0, 0.4956], ["Sr", "16b", 0.0022, 0.2473, 0.9974], ["Mg", "16b", 0.0734, 0.3743, 0.2822], ["Mg", "16b", 0.112, 0.3765, 0.7499], ["Sn", "16b", 0.0695, 0.1251, 0.2068], ["Sn", "16b", 0.1144, 0.1248, 0.7467], ["Se", "16b", 0.0315, 0.1233, 0.8749], ["Se", "16b", 0.0316, 0.3758, 0.6144], ["Se", "16b", 0.0386, 0.3742, 0.1011], ["Se", "16b", 0.0401, 0.1268, 0.3871], ["Se", "16b", 0.1229, 0.2136, 0.6288], ["Se", "16b", 0.1233, 0.0379, 0.6251], ["Se", "16b", 0.124, 0.0361, 0.1292], ["Se", "16b", 0.124, 0.2131, 0.126]], "relaxed_in": "PBE0", "starting_structure": "a measured one from the Crystallography Open Database", "before_relaxation": {"space_group": "Fdd2", "cell": {"a": 21.76, "b": 21.858, "c": 13.406}, "sites": [["Sr", "8a", 0, 0, 0], ["Sr", "8a", 0, 0, 0.4958], ["Sr", "16b", 0.002, 0.2473, 0.9963], ["Mg", "16b", 0.0738, 0.3746, 0.2809], ["Mg", "16b", 0.1118, 0.3765, 0.7493], ["Sn", "16b", 0.0693, 0.1251, 0.2063], ["Sn", "16b", 0.1148, 0.1246, 0.7467], ["Se", "16b", 0.0317, 0.1232, 0.875], ["Se", "16b", 0.0323, 0.3758, 0.614], ["Se", "16b", 0.0377, 0.3743, 0.1014], ["Se", "16b", 0.0395, 0.1267, 0.3861], ["Se", "16b", 0.1225, 0.2146, 0.6289], ["Se", "16b", 0.1234, 0.037, 0.6249], ["Se", "16b", 0.1241, 0.0352, 0.1288], ["Se", "16b", 0.1236, 0.2144, 0.1262]]}}, "values": {"volume_Å3_per_atom": 29.23, "density_g_per_cm3": 4.43, "formation_energy_eV_per_atom": -1.254, "band_gap_eV": 3.54, "least_direct_gap_eV": 3.54, "magnetic_order": "none"}, "measured": ["Measured at an unlisted temperature: a = 21.760 Å, b = 21.858 Å and c = 13.406 Å (Assoud et al., Chemistry of Materials, 2004; COD 4000405). The relaxed volume is 2.7% larger. In the measured cell, the relaxed fractional coordinates put every atom within 0.04 Å of its measured place."], "notes_on_the_results": {"notes": ["Relaxed SrMgSnSe₄: space group Fdd2, 56 atoms in the primitive cell, 29.23 Å³ per atom, 4.43 g/cm³", "Neighbours: Sr1, Sr2 and Sr3 have 8 Se at 3.23 to 3.38 Å. Mg1 and Mg2 have 4 Se at 2.54 to 2.63 Å [MgSe₄, with angles of 96 to 127°]. Sn1 and Sn2 have 4 Se at 2.51 to 2.55 Å [SnSe₄, with angles of 100 to 122°]. Se1, Se2, Se3, Se4, Se5, Se6, Se7 and Se8 have 1 Sn at 2.51 to 2.55 Å, 1 Mg at 2.54 to 2.63 Å and 2 Sr at 3.23 to 3.38 Å. The shortest Mg–Sn distance is 3.32 Å.", "Formation energy: −1.254 eV per atom, from fcc Sr (space group Fm-3m), hcp Mg (space group P6_3/mmc), grey Sn (space group Fd-3m) and trigonal Se (space group P3_121).", "Magnetism: no moments.", "r²SCAN had relaxed the crystal to 29.27 Å³ per atom.", "Band gap (PBE0): 3.54 eV, direct, at Γ. On this structure r²SCAN's gap is 2.47 eV, and direct. PBE0 is meant for wide gaps. In our tests, those that it put under 5 eV were 0.5 eV too wide on average, though ZnO's and AgCl's were a little too narrow."]}, "run_times": {"this_calculation": ["The learned potential PET-MAD, first guess at the structure, which DFT may not use (56 atoms): 12 s on 4 vCPUs (Intel Xeon).", "r²SCAN single point, 3 runs (56 atoms): from 65 s (9 k-points, spin-polarised) to 1.8 min (3×3×3 k-mesh) on 16 vCPUs, summing to 4.1 min.", "r²SCAN single point (56 atoms, 4 k-points): 75 s on 4 vCPUs (Intel Xeon).", "r²SCAN relaxation (56 atoms, 9 k-points, 5 steps): 45 s on 16 vCPUs (AMD EPYC).", "PBE0 relaxation (56 atoms, 4 k-points, 5 steps): 5.2 min on 32 vCPUs (Intel Xeon).", "r²SCAN single point with band energies, 2 runs (56 atoms, 9 k-points): 62 s (bands at 12 k-points) and 1.7 min (bands at 14 k-points) on 16 vCPUs (AMD EPYC).", "PBE0 single point with band energies (56 atoms, 4 k-points, bands at 2 k-points): 3.9 min on 32 vCPUs (Intel Xeon).", "Together these used 6.9 vCPU-hours."]}}